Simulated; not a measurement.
{"formula": "CuGaI3Br", "space_group": "P1", "property": "lattice thermal conductivity", "of": {"temperature_K": 600}, "method": {"name": "the phonons' Boltzmann equation with three-phonon, four-phonon and isotope scattering, and wave-like tunnelling between branches, on forces from r²SCAN+rVV10", "program": "The DFT code, phono3py 4.13 and FourPhonon 1.3, with our own scripts for the force constants", "known_error": "In our tests near 300 K, some in PBEsol, crystals that were too anharmonic for this method or had imaginary modes came out at 0.3 to 4 times the measured value."}, "notes": ["I and Br are ordered here on sites with like surroundings, over which a real sample may mix them at random. The conductivity is the ordered model's. Scattering by disorder is left out, so the disordered alloy's may be several times lower, above all where it mixes unlike masses.", "An element's sites are numbered in the order in which the structure lists them.", "Wavevectors q are in the reciprocal axes of the conventional cell.", "The values leave out spin–orbit coupling.", "The remaining notes are on the crystal's structure and ground state.", "r²SCAN binds monovalent Cu in halides too weakly against divalent Cu and the metal, by 0.3 to 0.5 eV for each Cu atom in our tests against measurement. So it makes the real CuCl, CuBr and CuI unstable, and halides with less Cu too stable.", "r²SCAN+rVV10 puts Cu's and Ag's filled d levels too high, so such a compound's gap is typically 1 to 2 eV too narrow, and can close.", "With spin–orbit coupling a gap in r²SCAN+rVV10 is usually too narrow, so it needn't be nearer the real one than the gap without."], "caution": "Some of these results are doubtful; see the notes after them.", "values": {"conductivity_W_per_m_K": null}, "structure": {"cell": {"a": 5.954, "b": 6.022, "c": 6.995, "alpha": 115.35, "beta": 114.37, "gamma": 89.74}, "sites": [["Cu", "1a", 0, 0, 0], ["Ga", "1a", 0.2424, 0.7493, 0.5073], ["I", "1a", 0.3762, 0.3772, 0.2516], ["I", "1a", 0.6135, 0.129, 0.7582], ["I", "1a", 0.8628, 0.8644, 0.246], ["Br", "1a", 0.1309, 0.644, 0.7527]], "relaxed_in": "r²SCAN+rVV10", "starting_structure": "a calculated one from the Open Quantum Materials Database"}, "ground_state": {"method": "r²SCAN+rVV10", "program": "dft", "energy_above_hull_meV_per_atom": 4, "magnetic_order": "none"}, "notes_on_the_results": {"notes": ["The conductivity isn't settled, since in displacements as large as thermal motion's at 600 K the cubic forces are 32.4% of the harmonic ones, and we trust force constants of the lattice at rest only up to 30%. The fitted force constants give no imaginary phonon.", "Its phonons' widths are on average 10.4% of their frequencies, where we trust this perturbation theory only up to 8%. Without four-phonon scattering, whose calculated rates are unsure once they are so high, the mean width would be 3.0%. The solution itself came to 0.42 W/(m K), as a mean over directions. That and the figures below may be far off, and count as no values. In our tests, crystals that were too anharmonic mostly came out at 0.4 to 0.9 times their measured conductivities, but CuI at 4 times. The force constants were fitted to the forces in 296 randomly displaced supercells, with Born charges found by perturbation theory with r²SCAN.", "By direction, the solution came to 0.37 W/(m K) along a, 0.33 along b and 0.50 along c, and its principal values are 0.32, 0.37 and 0.58. The lowest lies 23° from b.", "The heat capacity is 1.22 MJ/(m³ K). In displacements as large as classical thermal motion's, the cubic forces are 32% of the harmonic ones. The strongest bonds set that figure, which says little of a loosely held atom. Over all the modes, most of which carry little heat, the phonons' widths are on average 10.4% of their frequencies, and would be 3.0% without four-phonon scattering. Four-phonon collisions make 29% of the scattering of those that carry the heat.", "Half of the heat is carried by phonons below 23 cm⁻¹, and nine tenths below 49, in a spectrum that reaches 253 and whose widest gap runs from 155 to 213. Half is carried by free paths of over 7.5 nm, in modes that hold 1.4% of the heat capacity. Half is carried by phonons that are faster than 1.4 km/s, and half by those that live longer than 5.0 ps. These medians follow whichever modes still carry the heat, so more scattering can raise them.", "By frequency, in steps of 10 cm⁻¹ from zero, the shares of the heat are 12, 29, 30, 14, 6, 3 and 3%, with 4% above 70. By branch, counted from the lowest at each wavevector, the first 6 carry 34, 29, 23, 3, 2 and 2%, and the other 12 together 7%.", "These are the 8 modes with the largest shares of the heat on this mesh of 1,859 wavevectors, each with its number of equivalent wavevectors, its frequency, speed and lifetime, and their joint share: branch 3 at q = (0, 0, 1/11), ×2, 13 cm⁻¹, 2.4 km/s, 23 ps, 1.6%; branch 1 at q = (0, 1/13, 0), ×2, 5 cm⁻¹, 1.8 km/s, 40 ps, 1.5%; branch 1 at q = (1/13, 0, 0), ×2, 6 cm⁻¹, 1.9 km/s, 35 ps, 1.5%; branch 3 at q = (0, 1/13, 0), ×2, 12 cm⁻¹, 2.5 km/s, 16 ps, 1.2%; branch 3 at q = (0, 1/13, −1/11), ×2, 13 cm⁻¹, 2.5 km/s, 15 ps, 1.1%; branch 3 at q = (1/13, 0, 0), ×2, 11 cm⁻¹, 2.4 km/s, 16 ps, 1.1%; branch 2 at q = (0, 1/13, 0), ×2, 7 cm⁻¹, 1.7 km/s, 26 ps, 0.9%; branch 3 at q = (1/13, 0, −1/11), ×2, 15 cm⁻¹, 2.7 km/s, 9.1 ps, 0.8%. The modes nearest Γ also stand for the longer waves that the mesh misses, so their shares, and those of the lowest frequencies, depend on the mesh. The four-phonon rates are sampled at random, so the lifetime and share of a mode that is scattered mostly that way can be far off.", "It would be 43% higher without four-phonon scattering, the same with one isotope of each element, and the same by relaxation times. Tunnelling between modes gives 23% of it, or 0.10 W/(m K), which is left out of the shares of the heat above. Our own correction for the longest sound waves, which phono3py's mesh samples poorly, gives 7% of the conductivity. In grains of 100 nm, whose walls scatter every phonon, it is 0.38 W/(m K), or 90% as much. That includes 0.10 W/(m K) of tunnelling, which was calculated again with the walls' scattering added to the modes' widths. Of the heat in those grains, tunnelling aside, half is carried below 24 cm⁻¹ and nine tenths below 54, and the lowest three branches carry 84%. With tunnelling, the conductivity within such a grain is 0.33 W/(m K) along a, 0.30 along b and 0.45 along c. Tunnelling isn't calculated again for the mean values without four-phonon scattering and with one isotope of each element, but is held at 0.10 W/(m K).", "By the fitted force constants, the lowest optical mode at Γ is 41 cm⁻¹, with 82% of its kinetic energy on I (38% on I3 and 36% on I1) and 10% on Cu; and the lowest mode of the waves that double the cell, at q = (0, 1/2, 1/2), is 23 cm⁻¹, with 57% of its kinetic energy on I (28% on I1 and 24% on I2), 17% on Br, 14% on Cu and 12% on Ga. Under 40 cm⁻¹ the fit can be off by tens of cm⁻¹, and can hide a weak instability. A mode can be low because its atoms are heavy, so these shares needn't show which atom is held most loosely.", "At 600 K its phonons are strongly damped. Heat then also shifts their frequencies, which is left out, and can change the value by a third or more.", "A separate calculation of its harmonic spectrum, by frozen waves, found no imaginary mode at its own wavevectors."]}, "run_times": {"this_property": ["Drawing of randomly displaced supercells: 1 s on 4 vCPUs (AMD EPYC).", "r²SCAN+rVV10 single point, 294 runs: from 5 s (18 atoms, 4 k-points) to 15 s (24 atoms, 2×2×2 k-mesh) on 4 vCPUs (AMD EPYC), summing to 44 min.", "r²SCAN+rVV10 single point, 6 runs (30 atoms): from 6 s (9 k-points) to 12 s (2×2×2 k-mesh) on 16 vCPUs, summing to 53 s.", "r²SCAN DFPT permittivity and Born charges with their ground state (6 atoms, 96 k-points, further k-points of its own for the field's response): 17 s on 16 vCPUs (AMD EPYC).", "phono3py and FourPhonon, phonon Boltzmann transport with three-phonon scattering and randomly sampled four-phonon processes, after a fit of force constants to given forces (6 atoms, 1,859 three-phonon q-points): 12 min on 16 vCPUs (AMD EPYC).", "Together these used 6.3 vCPU-hours."]}}